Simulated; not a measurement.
{"material": "ZnO with Mg on 50% of the cation sites, as a (0001) film at +2% biaxial strain", "series": ["ZnO with n Mg on cation sites, in a cell of 48 formula units, as a film at +2% strain: the number n changes", "ZnO with 24 Mg on cation sites, in a cell of 48 formula units, as a film: the strain changes"], "method": "Plane-wave PAW DFT in our DFT code, with static nuclei, in a neutral periodic cell of 48 formula units, Zn24Mg24O48. Structures were searched with the learned potential PET-MAD, which also proposed the steps, and relaxed on r²SCAN+rVV10's forces at the k-point (¼, ¼, ¼). Values in r²SCAN, PBEsol and LDA are each relaxed again in that functional, on its own lattice, and HSE06's are single points on the r²SCAN+rVV10 structures. Energies, gaps and charges are taken on four k-points that include Γ, after a search for lower electronic states, which also tries spin in the main method, and in the others if the gap is narrow. A gap is between the last filled and the first empty level there, a defect's included. The smooth cutoff is centred at 570 eV, or 510 eV in HSE06. The film is a bulk cell with no surfaces, whose plane is held at this strain from the same composition's stress-free wurtzite phase (positive is tensile). Its height is free. The cations are in one fixed quasi-random arrangement. Coordinations are Hoppe's effective ones, with their weighted bond lengths. The dopants' and vacancies' sites aren't searched again in the reversed state, so it can differ in energy. Uniform reversal is a climbing elastic band on which the columns of atoms along c are held in step. The atoms are otherwise free. A barrier is its top over the starting state. That top wasn't tested for a second unstable direction, so a lower way may lie beside it. The polarisation is half the charge that a reversal moves along c, by Berry phases. Those phases, and the images' and the reversed state's energies, are at (¼, ¼, ¼). The steepest slope is the field along c at which the band's own path would run downhill throughout. Nothing is relaxed in a field, so it only estimates the intrinsic coercive field. Real films switch by nuclei and moving walls, at lower fields. The free path holds no atoms, and its barrier depends on the cell's size. It was searched with PET-MAD, on which its way between the saddles rests. The other methods have only the saddle that is highest in the main one.", "known_errors": ["The checks against measurements give mean differences, for r²SCAN+rVV10 unless another method is named. Our marks were set beforehand. A value's is in brackets, and changes between compositions or stresses have to be within 50% of their size, with 80% going the right way.", "The polarisation, against the remanent one of AlScN, AlBN, AlYN, AlGdN, GaScN and ZnMgO films: 7% off on 15 values (mark 10%); the changes are 37% off; 6 of 6 go the right way. This met our marks.", "The steepest slope of a uniform reversal's energy against its polarisation, in stress-free cells, against alloy films' coercive fields: 4.0 times as large on 9 values (mark 50%). This missed our marks. In clamped AlScN it's 6 times. Films switch by nuclei and moving walls.", "That slope's relative changes, against those of coercive fields: the changes are 39% off; 12 of 14 go the right way. This met our marks.", "Barriers have no measured values. Other dopants weren't checked, nor the effects of vacancies.", "VASP's r²SCAN+rVV10 differs by 1% on 6 barriers (of 228 meV per formula unit on average).", "In undoped crystals, on 24 barriers (of 409 meV per formula unit on average), the differences from the RPA are 3% for r²SCAN+rVV10, 4% for r²SCAN, 8% for PBEsol, 4% for LDA and 2% for HSE06.", "The free path is searched twice, the second time harder, and the lower sound one is kept. ", "Our DFT code warns that the Berry phases' mesh is coarse, but 2×2×4 k-points changed 7 polarisations by 0.2% at most.", "Another quasi-random arrangement of the dopants changed 12 uniform barriers by 4% on average, and 19 meV per formula unit at most."], "starting_state": {"r²SCAN+rVV10": {"a_A": 3.312, "c_A": 4.993, "c_over_a": 1.508, "mean_u": 0.3988, "least_and_most_buckling_of_a_column_A": [0.5, 0.51], "volume_per_cation_site_A3": 23.72, "by_element": {"Zn": {"coordination": 4.0, "bond_A": 1.986, "bader_charge_e": 1.27}, "Mg": {"coordination": 4.0, "bond_A": 1.977, "bader_charge_e": 1.74}, "O": {"coordination": 4.0, "bond_A": 1.981, "bader_charge_e": -1.5}}, "mean_stress_in_the_plane_GPa": 3.4}, "gap_eV": {"r²SCAN+rVV10": 2.41, "HSE06": 3.63}}, "uniform_reversal": {"by the layered hexagonal structure": {"motion": "Each buckled layer flattens, and buckles the other way.", "barrier_meV_per_formula_unit": {"r²SCAN+rVV10": 65.8, "r²SCAN": 74.8, "PBEsol": 73.4, "LDA": 71.1, "HSE06": 101.7}, "polarisation_uC_per_cm2": {"r²SCAN+rVV10": 70.1, "r²SCAN": 70.8, "PBEsol": 70.7, "LDA": 71.9}, "steepest_slope_as_a_field_there_and_back_MV_per_cm": {"r²SCAN+rVV10": [10.2, 10.2], "r²SCAN": [11.3, 11.3], "PBEsol": [10.8, 10.9], "LDA": [10.8, 10.9]}, "reversed_state's_energy_meV_per_formula_unit": {"r²SCAN+rVV10": 0.0, "r²SCAN": 0.0, "PBEsol": 0.0, "LDA": 0.0}, "r²SCAN+rVV10": {"anions'_mean_travel_against_the_cations_A": 1.011, "effective_charge_of_an_anion_over_that_travel_e": -2.05, "images": {"charge_switched_uC_per_cm2": [0.0, 5.8, 13.4, 22.5, 34.2, 49.7, 70.1, 90.0, 106.0, 117.8, 126.9, 134.4, 140.3], "energy_meV_per_formula_unit": [0.0, 4.2, 14.4, 28.1, 43.8, 58.6, 65.9, 59.1, 44.1, 28.2, 14.5, 4.2, 0.0], "largest_force_left_eV_per_A": 0.03}}, "top": {"r²SCAN+rVV10": {"a_A": 3.312, "c_A": 4.476, "c_over_a": 1.351, "mean_u": 0.5, "least_and_most_buckling_of_a_column_A": [0.0, 0.0], "volume_per_cation_site_A3": 21.26, "by_element": {"Zn": {"coordination": 3.8, "bond_A": 1.951, "bader_charge_e": 1.29}, "Mg": {"coordination": 4.3, "bond_A": 1.964, "bader_charge_e": 1.74}, "O": {"coordination": 4.0, "bond_A": 1.959, "bader_charge_e": -1.51}}, "mean_stress_in_the_plane_GPa": -13.7}, "gap_eV": {"r²SCAN+rVV10": 2.59, "HSE06": 3.87}}}}, "lowest_free_path_found": {"search": "PET-MAD relaxed 10 paths, towards 1 reversed state. The one that was kept, by its r²SCAN+rVV10 top, began as the route by the layered hexagonal structure, taken as a moving front. It has 10 high summits in PET-MAD, of which r²SCAN+rVV10 refined 1.", "barrier_meV_per_formula_unit": {"r²SCAN+rVV10": 49.2, "r²SCAN": 47.6, "PBEsol": 45.9, "LDA": 49.7, "HSE06": 50.1}, "r²SCAN+rVV10": {"barrier_eV_per_cell": 2.36, "barrier_over_the_lowest_uniform_one": 0.75, "columns_at_the_top": {"under a fifth of the way": 13, "on their way": 2, "over four fifths of the way": 9}}, "top": {"r²SCAN+rVV10": {"a_A": 3.312, "c_A": 4.959, "c_over_a": 1.497, "mean_u": 0.484, "least_and_most_buckling_of_a_column_A": [-0.48, 0.5], "volume_per_cation_site_A3": 23.56, "by_element": {"Zn": {"coordination": 3.9, "bond_A": 1.971, "bader_charge_e": 1.28}, "Mg": {"coordination": 4.0, "bond_A": 1.968, "bader_charge_e": 1.74}, "O": {"coordination": 3.9, "bond_A": 1.97, "bader_charge_e": -1.51}}, "mean_stress_in_the_plane_GPa": 0.4}, "gap_eV": {"r²SCAN+rVV10": 2.49, "HSE06": 3.71}}}, "changes": {"from": "ZnO with Mg on 50% of the cation sites, as a (0001) film at 0% biaxial strain", "the barrier to uniform reversal by the layered hexagonal structure, in meV per formula unit": {"r²SCAN+rVV10": -105.0, "r²SCAN": -102.5, "PBEsol": -97.4, "LDA": -106.1, "HSE06": -105.0, "methods_agree_on_the_sign": "yes"}, "the barrier on the lowest free path found, in meV per formula unit": {"r²SCAN+rVV10": -8.9, "r²SCAN": -6.4, "PBEsol": -6.7, "LDA": -8.7, "HSE06": -0.5, "methods_agree_on_the_sign": "too close to tell"}, "the polarisation that reverses by the layered hexagonal structure, in μC/cm²": {"r²SCAN+rVV10": -10.5, "r²SCAN": -9.7, "PBEsol": -9.9, "LDA": -10.7, "methods_agree_on_the_sign": "yes"}}, "r²SCAN+rVV10_structure_at_the_top_by_the_layered_hexagonal_structure": {"cell_A": [[9.936, 0.0, 0.0], [0.0, 11.474, 0.0], [0.0, 0.0, 8.952]], "fractional_positions": {"Zn": "0.9992 0.9995 0.9747; 0.1675 0.2500 0.9758; 0.0000 0.9992 0.4750; 0.1664 0.2505 0.4738; 0.9992 0.1673 0.7248; 0.1675 0.4160 0.7257; 0.0011 0.6650 0.2219; 0.9998 0.4991 0.4732; 0.0004 0.6651 0.7280; 0.3334 0.1687 0.2236; 0.5005 0.4173 0.2236; 0.5005 0.2511 0.4757; 0.4998 0.9168 0.2230; 0.4993 0.9176 0.7263; 0.8313 0.2493 0.9782; 0.6660 0.9986 0.4746; 0.8323 0.2492 0.4704; 0.6656 0.1664 0.7260; 0.8328 0.4161 0.7254; 0.6663 0.5013 0.9759; 0.8339 0.9159 0.2233; 0.6670 0.5010 0.4732; 0.8344 0.7485 0.4749; 0.6686 0.6672 0.7255", "Mg": "0.9990 0.1660 0.2251; 0.1674 0.4155 0.2238; 0.0002 0.4985 0.9768; 0.1657 0.7497 0.9747; 0.1650 0.9170 0.2255; 0.1655 0.7493 0.4750; 0.1653 0.9178 0.7242; 0.3334 0.0010 0.9739; 0.5008 0.2516 0.9728; 0.3342 0.0018 0.4754; 0.3339 0.1678 0.7257; 0.5022 0.4172 0.7254; 0.3339 0.5004 0.9744; 0.4998 0.7505 0.9753; 0.3333 0.6667 0.2254; 0.3338 0.5001 0.4750; 0.5005 0.7512 0.4740; 0.3323 0.6667 0.7240; 0.6668 0.9993 0.9746; 0.6666 0.1663 0.2224; 0.8319 0.4159 0.2240; 0.8355 0.7489 0.9747; 0.6670 0.6671 0.2238; 0.8337 0.9174 0.7268", "O": "0.9986 0.9988 0.2266; 0.1671 0.2484 0.2267; 0.9998 0.1662 0.4660; 0.1667 0.4180 0.4642; 0.0005 0.0018 0.7232; 0.1648 0.2506 0.7229; 0.9997 0.1669 0.9839; 0.1688 0.4166 0.9852; 0.9996 0.4988 0.2154; 0.1675 0.7504 0.2264; 0.9997 0.6651 0.4770; 0.1683 0.9162 0.4735; 0.0004 0.4972 0.7347; 0.1668 0.7513 0.7232; 0.0018 0.6653 0.9730; 0.1675 0.9165 0.9761; 0.3320 0.0019 0.2261; 0.4990 0.2514 0.2147; 0.3348 0.1681 0.4863; 0.5000 0.4165 0.4868; 0.3316 0.0001 0.7233; 0.5019 0.2504 0.7339; 0.3339 0.1668 0.9631; 0.4999 0.4186 0.9624; 0.3347 0.5005 0.2263; 0.4987 0.7500 0.2258; 0.3335 0.6670 0.4759; 0.4996 0.9174 0.4749; 0.3326 0.5002 0.7231; 0.5008 0.7488 0.7234; 0.3329 0.6671 0.9735; 0.4985 0.9165 0.9744; 0.6680 0.9984 0.2160; 0.8329 0.2498 0.2270; 0.6644 0.1650 0.4628; 0.8340 0.4167 0.4671; 0.6663 0.0011 0.7332; 0.8320 0.2496 0.7215; 0.6658 0.1659 0.9854; 0.8320 0.4161 0.9823; 0.6652 0.4998 0.2273; 0.8351 0.7504 0.2161; 0.6671 0.6685 0.4634; 0.8321 0.9151 0.4874; 0.6692 0.5019 0.7216; 0.8336 0.7495 0.7335; 0.6663 0.6680 0.9857; 0.8336 0.9159 0.9630"}}, "run_times": ["one route's r²SCAN+rVV10 relaxations and elastic bands in our DFT code, with starts and steps from PET-MAD (96 atoms): 991 s on 8 vCPUs (Intel Xeon).", "a search for paths with PET-MAD, and its r²SCAN+rVV10 saddles in our DFT code, 2 runs (96 atoms): 1,602 to 4,233 s each on 16 vCPUs (AMD EPYC, Intel Xeon).", "r²SCAN+rVV10 single points in our DFT code, with a search for lower electronic states and Bader charges (96 atoms): 962 s on 8 vCPUs (Intel Xeon).", "the phases, bands and saddle relaxed again in r²SCAN, in our DFT code, with steps from PET-MAD (96 atoms): 1,204 s on 8 vCPUs (Intel Xeon).", "r²SCAN single points in our DFT code, with a search for lower electronic states (96 atoms): 325 s on 8 vCPUs (Intel Xeon).", "the phases, bands and saddle relaxed again in PBEsol, in our DFT code, with steps from PET-MAD (96 atoms): 502 s on 8 vCPUs (Intel Xeon).", "PBEsol single points in our DFT code, with a search for lower electronic states (96 atoms): 191 s on 8 vCPUs (Intel Xeon).", "the phases, bands and saddle relaxed again in LDA, in our DFT code, with steps from PET-MAD (96 atoms): 392 s on 8 vCPUs (AMD EPYC).", "LDA single points in our DFT code, with a search for lower electronic states (96 atoms): 196 s on 8 vCPUs (Intel Xeon).", "HSE06 single points in our DFT code, with a search for lower electronic states (96 atoms): 698 s on 16 vCPUs (AMD EPYC).", "r²SCAN+rVV10 single points in our DFT code, with a search for lower electronic states and Berry phases (96 atoms): 178 s on 16 vCPUs (Intel Xeon).", "r²SCAN single points in our DFT code, with a search for lower electronic states and Berry phases (96 atoms): 470 s on 8 vCPUs (Intel Xeon).", "PBEsol single points in our DFT code, with a search for lower electronic states and Berry phases (96 atoms): 241 s on 8 vCPUs (Intel Xeon).", "LDA single points in our DFT code, with a search for lower electronic states and Berry phases (96 atoms): 236 s on 8 vCPUs (Intel Xeon)."]}